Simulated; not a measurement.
{"formula": "CaLaGaO4", "space_group": "Pnma", "property": "large polarons", "method": {"name": "r²SCAN, by Fröhlich's model and Feynman's solution of it, from the band masses, the Born charges and the vibrations at Γ", "program": "dft", "known_error": "In our tests on six simple semiconductors and halides, the electrons' coupling lay within 20% of the value that follows from measurements in five (listed by Devreese, arXiv:cond-mat/0004497) and was half of it in CuCl (whose measured phonon we took from memory), and holes, edges of d or f bands and compounds of Pb, Bi or Po weren't tested."}, "notes": ["Masses are in electron masses, at the polar phonons' energy from each band edge, and α is the Fröhlich coupling. The model leaves out short-range forces, which can trap a carrier whatever its α.", "Here k is in the reciprocal vectors of the cell that is given.", "The remaining notes are on the crystal's structure and ground state.", "A measured crystal that otherwise matches it is reported with a distortion to a lower symmetry, which the calculated one lacks.", "The gap in r²SCAN is typically 20 to 30% too narrow, by our tests."], "caution": "Some of these results are doubtful; see the notes after them.", "structure": {"cell": {"a": 11.805, "b": 6.864, "c": 5.343}, "sites": [["Ca", "4a", 0, 0, 0], ["La", "4c", 0.2201, 0.25, 0.4874], ["Ga", "4c", 0.4107, 0.25, 0.9315], ["O", "4c", 0.0521, 0.25, 0.7263], ["O", "4c", 0.4098, 0.25, 0.271], ["O", "8d", 0.1611, 0.54, 0.2704]], "relaxed_in": "r²SCAN", "starting_structure": "a measured one from the Crystallography Open Database"}, "values": {"electron_frohlich_coupling": 2.13, "electron_polaron_binding_meV": 137, "electron_polaron_mass_m_e": 0.73, "hole_frohlich_coupling": null, "hole_polaron_binding_meV": null, "hole_polaron_mass_m_e": null, "mean_longitudinal_polar_phonon_meV": 63}, "ground_state": {"method": "r²SCAN", "program": "dft", "energy_above_hull_meV_per_atom": 0, "magnetic_order": "none"}, "notes_on_the_results": {"notes": ["ε∞ is 3.49 and ε₀ is 12.0, and 1/ε∞ − 1/ε₀, as a mean over directions, is 0.203. The longitudinal polar modes that screen most lie between 43 and 86 meV.", "Electrons, at Γ: the conductivity mass is 0.49, and α uses ⟨√m⟩² = 0.49. Summed over the polar modes, α is 2.13, and with a mean phonon of 63 meV the length √(ħ/2mω) is 11.2 Å. The polaron is bound by 137 meV, and its mass is 0.73.", "Holes, at the zone-boundary point k = (0.5, 0, 0.5): the conductivity mass is 2.4, and α uses ⟨√m⟩² = 3.5, over 2 bands. Summed over the polar modes, α is 5.68, and with a mean phonon of 63 meV the length √(ħ/2mω) is 4.2 Å. The polaron is bound by 394 meV, and its mass is 21. With the band's anisotropy, the coupling is taken to add to the polaron's mass as α = 6.35 would in a round band. The bands' mixing, which is left out, would make the polaron heavier. By direction and band, the masses run from about 1.5 to 14 or more, so one mass stands for them only roughly. The polaron's binding and mass are unsure, since so strongly coupled a carrier may well trap itself and hop, which a large polaron's model doesn't describe. None of these numbers for the holes counts as a value, since in r²SCAN another valley at Γ, or a flat stretch of the band, lies within 0.05 eV of their edge, and the model leaves that out.", "The remaining notes are on the crystal's structure and ground state.", "The crystal's relaxation began in space group Pna2_1 with 28 atoms in the primitive cell, and ended within 0.03 Å of the higher symmetry of space group Pnma.", "Learned potentials relaxed some other structures of this formula and put them higher, and DFT didn't calculate them, so one may still be lower."]}, "run_times": {"this_property": ["r²SCAN DFPT Γ-point phonons, permittivity and Born charges with their ground state (28 atoms, 24 k-points, further k-points of its own for the field's response): 2.5 min on 16 vCPUs (AMD EPYC).", "r²SCAN single point with band energies, 3 runs (28 atoms, 24 k-points): from 14 s (bands at 14 k-points) to 40 s (bands at 56 k-points) on 16 vCPUs (AMD EPYC), summing to 91 s.", "r²SCAN single point with band energies, 2 runs (28 atoms, 24 k-points): 33 s (bands at 10 k-points) and 37 s (bands at 5 k-points) on 4 vCPUs (AMD EPYC).", "Together these used 69 vCPU-minutes."]}}